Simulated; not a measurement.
{"formula": "Ag3PaCl8", "space_group": "C222", "property": "orbital make-up of the electronic states", "method": {"name": "r²SCAN+rVV10, with Löwdin's projections of the states", "program": "our DFT code", "known_error": "In our tests on 61 crystals, our DFT code and VASP agreed within 0.05 eV on a centre and 1 point on a share nine times in ten, but another choice of orbitals often changes a share by 10 to 60% of itself, and typically moves a centre by 0.1 eV, or by 0.3 for an early metal's d and 0.7 for a metal's p."}, "notes": ["Our DFT code projects the states on free atoms' orbitals, made orthogonal by Löwdin's method, and our own script averages over energy, so counts and shares are approximate.", "A shell's centre is the mean energy of the middle 80% of its filled states, over all its element's atoms, and its marks are the means around their 10% and 90% points. Its count includes its share of the bonds, so a formally empty shell has one too.", "Energies are from the valence-band top, and states are counted down to −12 eV, or −17 for Pa 6d and Cl 3p. A shell may have gaps between its marks, so its centre is a mean and needn't be a level. Weight in a distant band can pull a mark far out, and the centre too.", "In reality the 5f states of Pa are much changed by spin–orbit coupling and by correlation, which are left out, so their figures are only a rough guide.", "The shares of the highest filled and the lowest empty state are means over any states that are degenerate with them. Those within 0.3 eV can differ, since a flatter band nearby can outweigh that state.", "The rest of the states lies in shells that aren't named, such as most elements' outer s, or in no orbital, as between the atoms. Most metals' empty p shells aren't projected on, so their neighbours' counts and shares take in part of that weight.", "The d shell of Pa is wide enough to take in part of the neighbours' states, so its weight in the filled states can be too high.", "The remaining notes are on the crystal's structure and ground state.", "Few compounds of Pa have been made, so a missing competing phase is likelier than usual.", "Where empty 5f levels set the gap, that in r²SCAN+rVV10 can be far narrower than a hybrid functional's, and we haven't tested it against measurement.", "With spin–orbit coupling a gap in r²SCAN+rVV10 is usually too narrow, so it needn't be nearer the real one than the gap without."], "caution": "The crystal's structure or ground state is in some doubt; see the notes after the results.", "values": {"filled_shells": {"Ag 4d": {"electrons_per_atom": 9.9, "centre_eV": -2.3, "lower_mark_eV": -3.9, "upper_mark_eV": -0.9}, "Pa 6d": {"electrons_per_atom": 2.5, "centre_eV": null, "lower_mark_eV": null, "upper_mark_eV": -2.6}, "Pa 5f": {"electrons_per_atom": 1.6, "centre_eV": -2.48, "lower_mark_eV": -3.5, "upper_mark_eV": -1.4}, "Cl 3p": {"electrons_per_atom": 5.3, "centre_eV": -2.91, "lower_mark_eV": -4.4, "upper_mark_eV": -1.1}}, "shares_within_0.3_eV_of_the_valence_band_top_percent": {"Ag 4d": 45, "Cl 3p": 44, "Pa 5f": 2, "Pa 6d": 1, "the rest": 9}, "shares_within_0.3_eV_of_the_conduction_band_bottom_percent": {"Pa 5f": 94, "Cl 3p": 5, "the rest": 1}, "shares_of_the_highest_filled_state_percent": {"Ag 4d": 47, "Cl 3p": 40, "Pa 6d": 1, "the rest": 11}, "shares_of_the_lowest_empty_state_percent": {"Pa 5f": 99, "the rest": 1}}, "structure": {"cell": {"a": 9.519, "b": 8.45, "c": 7.925}, "sites": [["Ag", "2a", 0, 0, 0], ["Ag", "4k", 0.25, 0.25, 0.9576], ["Pa", "2d", 0, 0, 0.5], ["Cl", "4g", 0, 0.3026, 0], ["Cl", "4h", 0, 0.2948, 0.5], ["Cl", "8l", 0.2002, -0.0033, 0.7235]], "relaxed_in": "r²SCAN+rVV10", "starting_structure": "a calculated one from the Alexandria database"}, "ground_state": {"method": "r²SCAN+rVV10", "program": "our DFT code", "energy_above_hull_meV_per_atom": 54, "magnetic_order": "none"}, "notes_on_the_results": {"notes": ["Part of Pa 6d lies far down, among the s bands, which pull its lower mark down to −15.3 eV, and can pull its centre too, which comes out at −6.00 eV, so neither is given as a value.", "The remaining notes are on the crystal's structure and ground state.", "The crystal's relaxation moved far from the starting structure."]}, "run_times": {"this_property": ["Our DFT code, r²SCAN+rVV10 single point with density of states (12 atoms, 4×4×4 k-mesh, 567-point k-mesh for the density of states): 61 s on 16 vCPUs (Intel Xeon)."]}}